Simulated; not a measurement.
{"formula": "NaIn5S8", "space_group": "F-43m", "property": "effective masses", "method": {"name": "r²SCAN without spin–orbit coupling or phonons, as the bare bands' conductivity masses, averaged over each edge's carriers at 300 K", "program": "The DFT code and BoltzTraP2 26.3.1", "known_error": "In our tests against HSE06 with spin–orbit coupling, r²SCAN's mean masses were 8% off for the electrons of 12 semiconductors and 13% off for the holes of nine, which were mostly too light."}, "notes": ["The distance to the next band is the least at one k-point, among the states within 0.1 eV of the edge.", "Coordinates of k are in the reciprocal axes of the conventional cell."], "caution": "The crystal's structure or ground state is in some doubt; see the notes after the results.", "values": {"electron_mass_mₑ": 0.14, "electron_density_of_states_mass_mₑ": 0.13, "effective_density_of_conduction_states_at_300_K_per_cm3": 1.2e+18, "conduction_bottom_at": "Γ", "distance_to_the_next_conduction_band_eV": 1.26, "hole_mass_mₑ": 2.5, "hole_density_of_states_mass_mₑ": 12, "effective_density_of_valence_states_at_300_K_per_cm3": 1e+21, "valence_top_at": "near k = (0.62, 0.62, 0.05)", "distance_to_the_next_valence_band_eV": 0.0}, "structure": {"cell": {"a": 10.965}, "sites": [["Na", "4a", 0, 0, 0], ["In", "4c", 0.25, 0.25, 0.25], ["In", "16e", 0.6314, 0.6314, 0.6314], ["S", "16e", 0.384, 0.384, 0.384], ["S", "16e", 0.8652, 0.8652, 0.8652]], "relaxed_in": "r²SCAN", "starting_structure": "a calculated one from the Alexandria database"}, "ground_state": {"method": "r²SCAN", "program": "dft", "energy_above_hull_meV_per_atom": 21, "magnetic_order": "none"}, "notes_on_the_results": {"notes": ["The remaining notes are on the crystal's structure and ground state.", "Learned potentials relaxed some other structures of this formula and put them higher, and DFT didn't calculate them, so one may still be lower.", "At its size, the gap in r²SCAN is typically 20 to 40% too narrow, by our tests, and can be under half the real one."]}, "run_times": {"this_property": ["r²SCAN single point with band energies, 2 runs (14 atoms, 4×4×4 k-mesh): 8 s (bands at 1 k-point) and 11 s (bands at 16 k-points) on 4 vCPUs (AMD EPYC).", "r²SCAN single point with band energies, 5 runs (14 atoms, 4×4×4 k-mesh): from 9 s (bands at 57 k-points) to 29 s (bands at 320 k-points) on 16 vCPUs (AMD EPYC), summing to 91 s.", "BoltzTraP2, band interpolation and Boltzmann transport (14 atoms, 9 bands, 374 irreducible k-points): 12 s on 4 vCPUs (AMD EPYC).", "Together these used 26 vCPU-minutes."]}}